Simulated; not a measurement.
{"formula": "Zr2GaC", "space_group": "P6_3/mmc", "property": "orbital make-up of the electronic states", "method": {"name": "r²SCAN, with Löwdin's projections of the states", "program": "our DFT code", "known_error": "In our tests on 61 crystals, our DFT code and VASP agreed within 0.05 eV on a centre and 1 point on a share nine times in ten, but another choice of orbitals often changes a share by 10 to 60% of itself, and typically moves a centre by 0.1 eV, or by 0.3 for an early metal's d and 0.7 for a metal's p."}, "notes": ["Our DFT code projects the states on free atoms' orbitals, made orthogonal by Löwdin's method, and our own script averages over energy, so counts and shares are approximate.", "A shell's centre is the mean energy of the middle 80% of its filled states, over all its element's atoms, and its marks are the means around their 10% and 90% points. Its count includes its share of the bonds, so a formally empty shell has one too.", "Energies are from the Fermi level, and states are counted down to −17 eV. A shell may have gaps between its marks, so its centre is a mean and needn't be a level. Weight in a distant band can pull a mark far out, and the centre too.", "Densities of states are of both spins, and are converged to about 5%, except beside narrow peaks and in dips. Those at the Fermi level are averaged over about 0.1 eV, so beside a steep edge they take in its tail.", "The rest of the states lies in shells that aren't named, such as most elements' outer s, or in no orbital, as between the atoms. Most metals' empty p shells aren't projected on, so their neighbours' counts and shares take in part of that weight."], "structure": {"cell": {"a": 3.332, "c": 14.15}, "sites": [["Zr", "4f", "1/3", "2/3", 0.5894], ["Ga", "2c", "1/3", "2/3", 0.25], ["C", "2a", 0, 0, 0]], "relaxed_in": "r²SCAN", "starting_structure": "a calculated one, made by putting other elements into a structure from the Materials Project or the Crystallography Open Database and relaxing it with the learned potential PET-OMat"}, "values": {"filled_shells": {"Zr 4d": {"electrons_per_atom": 2.9, "centre_eV": -2.35, "lower_mark_eV": null, "upper_mark_eV": -0.5}, "Ga 4s": {"electrons_per_atom": 1.3, "centre_eV": -5.62, "lower_mark_eV": -7.6, "upper_mark_eV": -2.8}, "Ga 4p": {"electrons_per_atom": 2.2, "centre_eV": -1.74, "lower_mark_eV": null, "upper_mark_eV": -0.5}, "C 2p": {"electrons_per_atom": 3.3, "centre_eV": -3.06, "lower_mark_eV": -4.2, "upper_mark_eV": -2.0}}, "states_at_the_fermi_level_per_eV_per_atom": 0.3, "mean_states_per_eV_per_atom_in_ranges_from_the_fermi_level": {"−1.5 to 0 eV": 0.7, "−0.3 to 0 eV": 0.39, "0 to 0.3 eV": 0.27, "0 to 1.5 eV": 0.33}, "shares_at_the_fermi_level_percent": {"Zr 4d": 77, "Ga 4p": 14, "C 2p": 3, "Ga 4s": 2, "the rest": 4}, "states_at_the_fermi_level_per_eV_per_atom_of_its_element": {"Zr 4d": 0.46, "Ga 4s": 0.022, "Ga 4p": 0.16, "C 2p": 0.039}}, "ground_state": {"method": "r²SCAN", "program": "our DFT code", "energy_above_hull_meV_per_atom": 38, "magnetic_order": "none"}, "notes_on_the_results": {"notes": ["Part of Zr 4d lies far down, among the s bands, which pull its lower mark down to −7.1 eV, so that isn't given as a value.", "Part of Ga 4p lies far down, among the s bands, which pull its lower mark down to −5.8 eV, so that isn't given as a value.", "Within 1.5 eV of the Fermi level the density of states, per eV and atom and averaged over about 0.1 eV, is highest (1.16) at −1.05 eV. It stays above half of that from −1.43 to −0.53 eV. Within 1.5 eV of the Fermi level it is lowest (0.26) at +0.15 eV."]}, "run_times": {"this_property": ["Our DFT code, r²SCAN single point with density of states (8 atoms, 432 k-points, 2,645-point k-mesh for the density of states): 26 s on 4 vCPUs (AMD EPYC)."]}}